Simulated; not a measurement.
{"formula": "C10H14Cl6S2Sb2", "space_group": "P2_1/c", "property": "orbital make-up of the electronic states", "method": {"name": "r²SCAN+rVV10, with Löwdin's projections of the states", "program": "our DFT code", "known_error": "In our tests on 61 crystals, our DFT code and VASP agreed within 0.05 eV on a centre and 1 point on a share nine times in ten, but another choice of orbitals often changes a share by 10 to 60% of itself, and typically moves a centre by 0.1 eV, or by 0.3 for an early metal's d and 0.7 for a metal's p."}, "notes": ["Our DFT code projects the states on free atoms' orbitals, made orthogonal by Löwdin's method, and our own script averages over energy, so counts and shares are approximate.", "A shell's centre is the mean energy of the middle 80% of its filled states, over all its element's atoms, and its marks are the means around their 10% and 90% points. Its count includes its share of the bonds, so a formally empty shell has one too.", "Energies are from the valence-band top, and states are counted down to −12 eV, or −17 for Sb 5s, Sb 5p, C 2p, S 3p and Cl 3p. A shell may have gaps between its marks, so its centre is a mean and needn't be a level. Weight in a distant band can pull a mark far out, and the centre too.", "The shares of the highest filled and the lowest empty state are means over any states that are degenerate with them. Those within 0.3 eV can differ, since a flatter band nearby can outweigh that state.", "The rest of the states lies in shells that aren't named, such as most elements' outer s, or in no orbital, as between the atoms.", "These states are calculated without spin–orbit coupling, which would split Sb 5p.", "The remaining notes are on the crystal's structure and ground state.", "In a crystal of molecules, the gap in r²SCAN+rVV10 was typically 35 to 45% narrower than by G₀W₀ in our tests."], "structure": {"cell": {"a": 7.316, "b": 9.152, "c": 14.503, "beta": 100.71}, "sites": [["Sb", "4e", 0.1058, 0.1951, 0.4392], ["C", "4e", 0.0145, 0.0336, 0.0943], ["C", "4e", 0.1548, 0.5503, 0.4672], ["C", "4e", 0.1724, 0.5173, 0.5626], ["C", "4e", 0.3445, 0.6305, 0.7143], ["C", "4e", 0.3547, 0.537, 0.6287], ["H", "4e", 0.0231, 0.0607, 0.1678], ["H", "4e", 0.2745, 0.5915, 0.4408], ["H", "4e", 0.2436, 0.5879, 0.7541], ["H", "4e", 0.3785, 0.6511, 0.1249], ["H", "4e", 0.4078, 0.0701, 0.1551], ["H", "4e", 0.4572, 0.583, 0.5908], ["H", "4e", 0.4792, 0.6333, 0.7614], ["S", "4e", 0.2717, 0.6803, 0.1893], ["Cl", "4e", 0.0905, 0.5639, 0.9033], ["Cl", "4e", 0.21, 0.2472, 0.7958], ["Cl", "4e", 0.4243, 0.1764, 0.5291]], "relaxed_in": "r²SCAN+rVV10", "starting_structure": "a measured one from the Crystallography Open Database"}, "values": {"filled_shells": {"Sb 5s": {"electrons_per_atom": 1.9, "centre_eV": -7.26, "lower_mark_eV": -13.1, "upper_mark_eV": -0.6}, "Sb 5p": {"electrons_per_atom": 2.0, "centre_eV": null, "lower_mark_eV": null, "upper_mark_eV": -1.5}, "C 2p": {"electrons_per_atom": 3.1, "centre_eV": null, "lower_mark_eV": null, "upper_mark_eV": -1.4}, "H 1s": {"electrons_per_atom": 0.7, "centre_eV": -5.12, "lower_mark_eV": -9.7, "upper_mark_eV": -2.4}, "S 3p": {"electrons_per_atom": 4.3, "centre_eV": -2.69, "lower_mark_eV": null, "upper_mark_eV": -0.1}, "Cl 3p": {"electrons_per_atom": 5.4, "centre_eV": -2.3, "lower_mark_eV": -4.5, "upper_mark_eV": -1.2}}, "shares_within_0.3_eV_of_the_valence_band_top_percent": {"S 3p": 51, "Cl 3p": 23, "Sb 5s": 11, "C 2p": 7, "Sb 5p": 4, "H 1s": 3, "the rest": 1}, "shares_within_0.3_eV_of_the_conduction_band_bottom_percent": {"Sb 5p": 57, "Cl 3p": 22, "C 2p": 6, "Sb 5s": 2, "H 1s": 1, "S 3p": 1, "the rest": 10}, "shares_of_the_highest_filled_state_percent": {"S 3p": 53, "Cl 3p": 22, "Sb 5s": 11, "C 2p": 7, "Sb 5p": 4, "H 1s": 2, "the rest": 1}, "shares_of_the_lowest_empty_state_percent": {"Sb 5p": 60, "Cl 3p": 24, "Sb 5s": 3, "H 1s": 1, "C 2p": 1, "the rest": 11}}, "ground_state": {"method": "r²SCAN+rVV10", "program": "our DFT code", "energy_above_hull_meV_per_atom": 60, "magnetic_order": "none"}, "notes_on_the_results": {"notes": ["Part of Sb 5p lies far down, among the s bands, which pull its lower mark down to −14.7 eV, and can pull its centre too, which comes out at −4.76 eV, so neither is given as a value.", "Part of C 2p lies far down, among the s bands, which pull its lower mark down to −10.9 eV, and can pull its centre too, which comes out at −4.98 eV, so neither is given as a value.", "Part of S 3p lies far down, among the s bands, which pull its lower mark down to −6.6 eV, so that isn't given as a value."]}, "run_times": {"this_property": ["Our DFT code, r²SCAN+rVV10 single point with density of states (68 atoms, 36 k-points, 192-point k-mesh for the density of states): 2.8 min on 16 vCPUs (Intel Xeon)."]}}